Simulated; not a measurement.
{"formula": "Co4PdS8", "space_group": "C2/m", "property": "orbital make-up of the electronic states", "method": {"name": "r²SCAN, with Löwdin's projections of the states", "program": "our DFT code", "known_error": "In our tests on 61 crystals, our DFT code and VASP agreed within 0.05 eV on a centre and 1 point on a share nine times in ten, but another choice of orbitals often changes a share by 10 to 60% of itself, and typically moves a centre by 0.1 eV, or by 0.3 for an early metal's d and 0.7 for a metal's p."}, "notes": ["Our DFT code projects the states on free atoms' orbitals, made orthogonal by Löwdin's method, and our own script averages over energy, so counts and shares are approximate.", "A shell's centre is the mean energy of the middle 80% of its filled states, over all its element's atoms, and its marks are the means around their 10% and 90% points. Its count includes its share of the bonds, so a formally empty shell has one too.", "Energies are from the Fermi level, and states are counted down to −12 eV, or −17 for S 3p. A shell may have gaps between its marks, so its centre is a mean and needn't be a level. Weight in a distant band can pull a mark far out, and the centre too.", "Densities of states are of both spins, and are converged to about 5%, except beside narrow peaks and in dips. Those at the Fermi level are averaged over about 0.1 eV, so beside a steep edge they take in its tail.", "The rest of the states lies in shells that aren't named, such as most elements' outer s, or in no orbital, as between the atoms. Most metals' empty p shells aren't projected on, so their neighbours' counts and shares take in part of that weight."], "structure": {"cell": {"a": 10.799, "b": 6.652, "c": 7.8, "beta": 132.51}, "sites": [["Co", "4g", 0, 0.269, 0], ["Co", "4i", 0.272, 0, 0.5099], ["Pd", "2c", 0, 0, 0.5], ["S", "4i", 0.011, 0, 0.8234], ["S", "4i", 0.4656, 0, 0.166], ["S", "8j", 0.226, 0.2416, 0.6702]], "relaxed_in": "r²SCAN", "starting_structure": "a calculated one from the Alexandria database"}, "values": {"filled_shells": {"Co 3d": {"electrons_per_atom": 7.6, "centre_eV": -1.95, "lower_mark_eV": -4.4, "upper_mark_eV": -0.6}, "Pd 4d": {"electrons_per_atom": 8.7, "centre_eV": -3.87, "lower_mark_eV": -6.1, "upper_mark_eV": -1.6}, "S 3p": {"electrons_per_atom": 4.4, "centre_eV": -3.85, "lower_mark_eV": -6.3, "upper_mark_eV": -0.9}}, "states_at_the_fermi_level_per_eV_per_atom": 0.24, "mean_states_per_eV_per_atom_in_ranges_from_the_fermi_level": {"−1.5 to 0 eV": 1.17, "−0.3 to 0 eV": 0.5, "0 to 0.3 eV": 0.26, "0 to 1.5 eV": 0.32}, "shares_at_the_fermi_level_percent": {"S 3p": 49, "Co 3d": 44, "Pd 4d": 4, "the rest": 3}, "states_at_the_fermi_level_per_eV_per_atom_of_its_element": {"Co 3d": 0.35, "Pd 4d": 0.11, "S 3p": 0.2}}, "ground_state": {"method": "r²SCAN", "program": "our DFT code", "energy_above_hull_meV_per_atom": 70, "magnetic_order": "none"}, "notes_on_the_results": {"notes": ["Within 1.5 eV of the Fermi level the density of states, per eV and atom and averaged over about 0.1 eV, is highest (1.91) at −1.25 eV. It stays above half of that from −1.63 to −0.53 eV, which reaches beyond those 1.5 eV. Within 1.5 eV of the Fermi level it is lowest (0.15) at +1.00 eV."]}, "run_times": {"this_property": ["Our DFT code, r²SCAN single point with density of states (13 atoms, 7×7×7 k-mesh, 13×13×13 k-mesh for the density of states): 53 s on 16 vCPUs (AMD EPYC)."]}}